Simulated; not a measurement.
{"formula": "HgIn2Se4", "space_group": "I-4", "property": "the gap in a hybrid that is tuned to an exact condition in this crystal", "method": {"name": "an optimally tuned hybrid, starting from the crystal as relaxed in r²SCAN+rVV10", "program": "Our DFT code; Quantum ESPRESSO 7.5 and the patched development version 8.0dev_s227 for the tuning; Wannier90 4.0.3", "run_in": "an optimally tuned hybrid with spin–orbit coupling", "in_general": "It is a PBE-based variant of Wing et al.'s hybrid (arXiv:2012.03278). Exact exchange has a share 1/ε∞ at long range. At short range it is tuned until removing an electron from a valence Wannier function costs its level's depth. Elements beyond Ni bring spin–orbit coupling. On 16 simple solids' measured cells, ours missed measured gaps by 0.13 eV on average, 0.4 at worst, allowing for omitted zero-point motion. Quantum ESPRESSO gives the energies, Wannier90 the function, pydefect the images' term and our DFT code the bands. Our own scripts find the share and the function's level and spread, and take spin–orbit coupling and off-mesh edges from a simpler hybrid.", "caveats": ["With r²SCAN's permittivity in place of a hybrid's, this version's gaps lay 0.1 eV under the published method's on average in 16 solids, and 0.3 eV under at most."]}, "notes": ["The crystal as relaxed in r²SCAN+rVV10 was calculated, with no atom moved, in a hybrid based on PBE whose share of exact exchange changes smoothly with the distance between electrons, from one value to another, and is half-way at 1.3 Å. That distance, set by a range parameter of 0.2 per bohr, is held fixed. Quantum ESPRESSO and Wannier90 tuned the share, and our DFT code gave the bands.", "None of the solids behind this hybrid's stated error has an element beyond Ba, so its error here may be larger."], "values": {"band_gap_by_the_optimally_tuned_hybrid_in_eV": 1.53, "excess_of_the_least_direct_gap_over_the_band_gap_by_the_optimally_tuned_hybrid_in_eV": 0, "tuned_share_of_exact_exchange_at_short_range_in_%": 27.8, "spread_of_the_Wannier_function_that_it's_tuned_on_in_Å²": 2.73}, "structure": {"cell": {"a": 5.877, "c": 11.575}, "sites": [["Hg", "2a", 0, 0, 0], ["In", "2b", 0, 0, 0.5], ["In", "2c", 0, 0.5, 0.25], ["Se", "8g", 0.2217, 0.2674, 0.639]], "relaxed_in": "r²SCAN+rVV10", "starting_structure": "a measured one from the Crystallography Open Database"}, "notes_on_the_results": {"notes": ["At long range the share is 13.0%, the inverse of the electronic permittivity, which by perturbation theory in r²SCAN is 7.70, the mean of the principal values 7.57, 7.77 and 7.77.", "The share at short range was tuned on a Wannier function of the topmost isolated valence bands (17 per formula unit). Of the functions nearest to Se, which make up 96% of the levels near the valence top, it had the highest mean level in a first trial. Its centre is at Se, and its spread is 2.73 Å².", "In exact theory, taking an electron out of the highest filled level costs just that level's depth. A solid's bands are too spread out to show whether a hybrid obeys this, so it is asked of the function. In a cell of 35 atoms, with 0.27 eV added for the hole's periodic images, taking the electron out cost 0.05 eV more than the depth at a share of 25%, and 0.02 eV less than the depth at a share of 29%. A straight line through those gives the tuned share, 27.8%. An error of a tenth in the images' term would move that by 1.5 points.", "Band gap in the tuned hybrid, with spin–orbit coupling: 1.53 eV, direct, at Γ. Without the coupling the band gap is 1.68 eV."]}, "run_times": {"this_calculation": ["Our DFT code, r²SCAN DFPT permittivity and Born charges with their ground state (7 atoms, 128 k-points, 432-point k-mesh for the density and further k-points of its own for the field's response): 1.8 min on 16 vCPUs (AMD EPYC).", "pydefect, image-charge correction: 2 s on 4 vCPUs (AMD EPYC).", "Our DFT code, PBE-based global hybrid single point (7 atoms, 75 k-points): 39 s on 16 vCPUs (AMD EPYC).", "Our DFT code, PBE-based global hybrid single point with band energies (7 atoms, 75 k-points, bands at 1 k-point): 30 s on 16 vCPUs (AMD EPYC).", "Our DFT code, range-separated hybrid single point (7 atoms, 75 k-points): 38 s on 16 vCPUs (AMD EPYC).", "Our DFT code, r²SCAN+SOC single point with band energies (7 atoms, 75 k-points, with a search for the band edges over many further k-points): 12 s on 16 vCPUs (AMD EPYC).", "Our DFT code, PBE-based global hybrid+SOC single point (7 atoms, 75 k-points): 3.5 min on 16 vCPUs (AMD EPYC)."]}}